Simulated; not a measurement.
{"material": "amorphous Ge₈Se₉₂", "family": "selector and phase-change alloys", "design": {"base": "Se", "second": "Ge", "second_percent": 8, "third": null, "third_percent": 0, "fourth": null, "fourth_percent": 0}, "nominal_atomic_percent": {"Ge": 8.0, "Se": 92.0}, "method": "A learned potential (a NEP) cooled 6 melts of about 100 atoms (starting temperature 1200 K) at 0.7 K/ps, under 0.3 GPa, and another, PET-MAD, annealed them. r²SCAN+rVV10 then relaxed each glass's atoms and volume at 0 K. The melts were cooled under a load, which was chosen to bring six trial glasses near their measured densities. So fast a quench leaves more disorder than a real glass has, and the composition may really crystallise or unmix. VASP then calculated the cells in r²SCAN+rVV10 at one k-point, without spin. A cell counts as relaxed if no force is over 0.15 eV/Å. A learned potential proposes how the ions follow a strain or a field, and directions in which it slides are pinned. That can leave one cell's modulus a fifth too high. The moduli are Voigt's averages, an upper bound. Neighbours are counted within 0.4 Å of the sum of their covalent radii but not across four-membered rings, and their means are over the atoms. The mean bond length averages each kind of bond's median. The formation energy is from the elements' crystals and molecules, whose runs had their own cutoff and k-meshes, with no correction. The electrons' responses are plain r²SCAN's. The spectrum is of independent electrons on a finer mesh, with the empty bands raised by HSE06's shift. Tauc's line is fitted where α is 100,000 to 400,000 per cm. The index is at 1550 nm, from that spectrum alone. The index leaves out the defects' absorption, below the Tauc gap or under 0.25 eV in r²SCAN. A nearly gapless cell's index can be a fifth from the others'.", "check_against_measurements": {"summary": "Against measurements on chalcogenide films and glasses, this method's mean error, and its root-mean-square error in a change, were: density 3% low and 4% (32 cases, and 1 with no value); Young's modulus 14% low and 20% (32 cases); index 7% high and 11% (18 cases); dielectric constant κ 4% high and 24% (8 cases, and 2 with no value); Tauc gap 22% low and 29% (27 cases). Over amorphous materials of all sorts, they were 1% high and 2% for 50 bond lengths, and 1% high and 13% for 53 coordination numbers. Between like materials the Tauc gap did no better than predicting no change. There were too few cases to judge dielectric constant κ. No formation energy or thermal conductivity was compared.", "properties": {"density": {"bar": "met", "least_change_taken_as_resolved": "10%"}, "Young's modulus": {"bar": "missed, with an error in a change of 20%, against a bar of 13% and 44% for predicting no change", "least_change_taken_as_resolved": "22%"}, "refractive index": {"bar": "missed, with an error in a change of 11%, against a bar of 3.5% and 22% for predicting no change", "least_change_taken_as_resolved": "13%"}, "mean bond length": {"bar": "missed, with an error in a change of 2.7% among films, against a bar of 2% and 22% for predicting no change", "least_change_taken_as_resolved": "4%"}, "mean coordination number": {"bar": "missed, with an error in a change of 13% (15% among films), against a bar of 10% and 69% for predicting no change", "least_change_taken_as_resolved": "17%"}}, "failed": {"Tauc gap, between like materials": "an error in a change of 29%, against a bar of 9% and 24% for predicting no change"}}, "remarks": ["Tauc's line is fitted to the cells' mean r²SCAN spectrum of independent electrons, raised by that much, where α is 100,000 to 400,000 cm⁻¹."], "density_g_per_cm3": {"mean": 4.194, "standard_error": 0.018, "cells": 6}, "youngs_modulus_gpa": {"mean": 11.9, "standard_error": 0.85, "cells": 6}, "refractive_index": {"mean": 2.578, "standard_error": 0.018, "cells": 4}, "static_dielectric_constant": {"mean": 7.865, "standard_error": 0.199, "cells": 2}, "tauc_gap_ev": {"mean": 1.594, "standard_error": 0.026, "cells": 4}, "mean_coordination": {"mean": 2.16, "standard_error": 0.0, "cells": 6}, "mean_bond_length_angstrom": {"mean": 2.365, "standard_error": 0.001, "cells": 6}, "formation_energy_ev_per_atom": {"mean": 0.018, "standard_error": 0.004, "cells": 6}, "reuss_lower_bound_on_youngs_modulus_gpa": 9.799, "neighbours": {"Ge": {"Se": {"number": 4.0, "median_distance_angstrom": 2.388}}, "Se": {"Ge": {"number": 0.348, "median_distance_angstrom": 2.388}, "Se": {"number": 1.652, "median_distance_angstrom": 2.355}}}, "spectrum": {"note": "Near and below the gap it includes the defect states that so fast a quench leaves.", "photon_energy_ev": [0.6, 1.1, 1.6, 2.1, 2.6, 3.1, 3.6, 4.1, 4.6], "epsilon_2": [0.0, 0.489, 0.157, 1.487, 4.451, 6.677, 7.513, 7.36, 6.533]}, "notes_on_the_results": {"remarks": ["Cell 1 gave no response to a field. Its gap in r²SCAN is under 0.25 eV, which is too narrow for a finite field.", "Cell 2 gave no response to a field. The electrons didn't reach self-consistency.", "HSE06's highest filled and lowest empty levels at Γ, which may be a defect's, lie 0.24, 1.89, 2.01, 1.81 eV apart in the cells. It puts the six levels on each side of the gap 0.60 eV further apart, on average, than r²SCAN does.", "The cells' own indices are 2.627, 2.551, 2.556, 2.577, and those cells' mean density is 4.182 g/cm³."]}, "run_times": ["melt and quench on a learned NEP in LAMMPS, and an anneal on PET-MAD-S 1.6, 6 runs (100 atoms): 702 to 1,463 s each on 4 vCPUs (AMD EPYC, Intel Xeon).", "r²SCAN+rVV10 relaxation in VASP, 6 runs (100 atoms): 547 to 2,781 s each on 16 vCPUs (AMD EPYC, Intel Xeon).", "r²SCAN response to a field in VASP, with no result, 2 runs: 156 to 4,173 s each on 16 vCPUs (AMD EPYC, Intel Xeon).", "r²SCAN+rVV10 elastic constants in VASP, 6 runs (100 atoms): 641 to 1,392 s each on 16 vCPUs (AMD EPYC, Intel Xeon).", "HSE06 levels in VASP, 4 runs (100 atoms): 151 to 530 s each on 16 vCPUs (AMD EPYC, Intel Xeon).", "r²SCAN optical spectrum in VASP, 4 runs (100 atoms): 411 to 711 s each on 16 vCPUs (Intel Xeon).", "r²SCAN response to a field in VASP, 2 runs (100 atoms): 1,929 to 1,934 s each on 16 vCPUs (AMD EPYC, Intel Xeon).", "r²SCAN+rVV10 force constants in VASP, 2 runs (100 atoms): 396 to 436 s each on 16 vCPUs (AMD EPYC, Intel Xeon)."]}